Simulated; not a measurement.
{"subject": "Segregation of Cu in place of Al to the coincidence interface of Al3Sc(111) with N-terminated WC-type TaN(0001)", "series": ["Guests in place of Al at the coincidence interface of Al3Sc(111) with N-terminated WC-type TaN(0001), in which the guest changes", "Cu in place of Al at the interfaces of Al3Sc (L12), in which the other material or the faces that meet changes"], "method": "Plane-wave PAW r²SCAN, at a cutoff of 510 eV, with no spin–orbit coupling, zero-point energy or entropy. The periodic cell has 156 sites and one guest for every 0.87 nm² of the interface, 10.0 Å from its images. Its size is fixed, and its second interface, whose atoms are held, is 13.1 Å away across the Al3Sc. The learned potential PET-MAD proposed forms at the interface from 24 starts. r²SCAN relaxed 2 of those forms, mostly the likeliest to be lowest. The perfect crystal, in a cell of 108 sites, was searched likewise. Throughout, the perfect crystal included, the guest replaces one Al atom. It may prefer another sort of site, which isn't compared here. A guest beside a vacancy wasn't tried, and a large one may lie lower there. Nor was it tried on the sites of the TaN or inside that, where it may lie lower. Relaxations ran to 0.015 eV/Å, looser than the program's default, on 4 k-points with a Gaussian smearing of 0.25 eV. Each energy is a single point on 28 k-points, at a smearing of 0.15 eV, with a search for lower electronic states, extrapolated to no smearing. In those the program solves a few k-points and interpolates to the rest, which isn't its default, and the search's trials take a coarser mesh. The other cells' meshes are about as dense. The other methods are such single points on r²SCAN's lowest structures, scaled to their own volume of Al3Sc: PBEsol (480 eV, lengths × 0.9961) and RPBE (480 eV, lengths × 1.0128). Neighbours are an element's atoms up to 1.25 times as far as its nearest. A Bader charge is left out where the program warned that the basins are ill-defined. A segregation energy is a form's energy less that of the guest's lowest form in the perfect crystal, so a negative one means that the interface binds it. Whether the guest would dissolve or precipitate isn't tested.", "known_errors": "In our tests on 6 cases at interfaces, twice the area moved the lowest segregation energy by 0.04 eV on average (8% of the mean size, and at most 0.11 eV), and the change in the work of separation by 0.07 eV on average (8% of the mean size, and at most 0.18 eV). Harder searches on other potentials found a form over 0.05 eV lower, in the bulk or at the interface, in none of 20 random cases, and on the faces in 4 of 20. None of those tests had a compound wire or SiO2. ", "lab_check": "Too few measurements could be compared to pass or fail our segregation energies at interfaces. Against the only one, a loosely measured enthalpy at Al's interface with Al₂O₃, r²SCAN bound the guest too weakly, by 57% of the measured size.", "clean_interface": {"method": "r²SCAN", "surface_cells_of_wire_and_partner": [1, 4], "angle_between_their_shortest_lattice_vectors_deg": 0.0, "wire_strain_percent": 0, "partner_principal_strains_percent": [-1.6, -1.6], "wire_thickness_A": 13.1, "partner_thickness_A": 9.9, "wire_atoms_in_a_full_layer": 12, "wire_atoms_added_at_the_interface": 0, "wires_outer_layers": [{"atoms": 12, "spacing_from_the_partners_first_layer_A": 1.2}], "pairs_across_the_interface": {"Al-N": {"shortest_A": 2.01, "within_2.3_A": {"pairs_per_nm2": 31.1, "mean_A": 2.02}}, "Al-Ta": {"shortest_A": 3.06, "within_3.49_A": {"pairs_per_nm2": 31.1, "mean_A": 3.08}}, "Sc-N": {"shortest_A": 2.17, "within_2.89_A": {"pairs_per_nm2": 10.4, "mean_A": 2.17}}, "Sc-Ta": {"shortest_A": 3.2, "within_4.08_A": {"pairs_per_nm2": 10.4, "mean_A": 3.2}}}, "work_of_separation_J_m2": 5.52, "work_of_parting_one_layer_within_the_wire_J_m2": 2.63, "found_by": "learned potentials' searches over translations and the number of the wire's formula units, with the lowest forms relaxed in r²SCAN. The orientation and termination were chosen, and the interface was kept sharp."}, "in_the_perfect_crystal": [{"form": "in place of Al", "r²SCAN": {"site_without_the_guest": {"neighbours": "4 Sc at a mean 2.89 Å and 8 Al at a mean 2.89 Å", "Voronoi_volume_A3": 17.1}, "guest_to_neighbours_A": {"Al": [2.82, 2.82, 2.82, 2.82, 2.82, 2.82, 2.82, 2.82], "Sc": [2.92, 2.92, 2.92, 2.92]}, "guest_Voronoi_volume_A3": 16.4, "largest_move_of_the_host_A": 0.07, "guest_Bader_charge_e": -0.93}}], "at_the_interface": [{"form": "in place of Al, 3.0 Å from the plane (the roomiest site)", "such_places_per_nm2": 10.37, "r²SCAN": {"site_without_the_guest": {"neighbours": "4 Sc at a mean 2.87 Å, 8 Al at a mean 2.91 Å and 3 N at a mean 3.94 Å", "Voronoi_volume_A3": 17.2}, "guest_to_neighbours_A": {"Sc": [2.76, 2.91, 2.91, 2.96], "Al": [2.79, 2.8, 2.85, 2.86, 2.87, 2.87, 2.89, 2.89], "N": [3.81, 3.9, 3.9]}, "guest_Voronoi_volume_A3": 16.6, "largest_move_of_the_host_A": 0.09, "segregation_energy_eV": 0.08}}, {"form": "in place of Al, 0.6 Å from the plane (the tightest site)", "such_places_per_nm2": 10.37, "r²SCAN": {"site_without_the_guest": {"neighbours": "3 N at a mean 2.02 Å", "Voronoi_volume_A3": 12.8}, "guest_off_that_site_A": 0.48, "guest_to_neighbours_A": {"N": [2.3, 2.43, 2.44], "Al": [2.55, 2.55, 2.88, 2.89, 2.91, 2.91], "Sc": [2.69, 2.84, 2.85]}, "guest_Voronoi_volume_A3": 13.6, "largest_move_of_the_host_A": 0.09, "guest_Bader_charge_e": -0.67, "segregation_energy_eV": 0.69}}], "lowest_form": {"segregation_energy_eV": {"r²SCAN": 0.08, "PBEsol": 0.08, "RPBE": 0.1}, "agreement": "The methods agree on the sign. In r²SCAN, PBEsol and RPBE the guest prefers the bulk. They span 0.02 eV, or 20% of the largest."}, "cohesion": {"method": "The cell is parted between its two materials by 13 Å of vacuum, with a dipole correction, and relaxed. The change in the work of separation is the guest's energy on the faces less that in its lowest form at the interface (Rice and Wang's measure), so a positive one strengthens it and a negative one embrittles it. This is ideal brittle parting, with no plasticity, and it matters only as far as the guest gathers there. r²SCAN relaxed 2 of the potential's forms on the faces. The two materials stay joined at the cell's second interface.", "lab_check": "This sort missed its lab check, of the sign of a guest's effect on adhesion. With the guest in the lowest form that counted on either face, r²SCAN (in some cases r²SCAN+rVV10) had the right sign in 12 of 13 cases where it lowers a measured adhesion, and in 6 of 11 where it raises one (3 of 11 before we found values on oxides' faces unsound, and stopped counting them). With the guest kept on the wire's face those were 9 of 13 and 9 of 11. Most of the measurements are loose, and a bare face can be far more reactive than a real one.", "doubts": ["Some of these results are doubtful; see the notes after them."], "with_the_guest_on_the_face_of_the_wire": {"form": "in place of Al, 2.5 Å beneath the outermost plane of the face of Al3Sc", "r²SCAN": {"site_without_the_guest": {"neighbours": "8 Al at a mean 2.92 Å and 4 Sc at a mean 2.89 Å", "Voronoi_volume_A3": 17.3}, "guest_to_neighbours_A": {"Al": [2.79, 2.79, 2.83, 2.83, 2.86, 2.87, 2.88, 2.88], "Sc": [2.88, 2.91, 2.92, 2.94]}, "guest_Voronoi_volume_A3": 16.6, "largest_move_of_the_host_A": 0.12, "guest_Bader_charge_e": -0.94, "change_in_work_function_eV": -0.03, "segregation_energy_eV": 0.47}, "change_in_work_of_separation_eV_per_guest": {"r²SCAN": 0.39, "PBEsol": 0.38, "RPBE": 0.38}, "at_this_coverage": {"r²SCAN": {"J_m2": 0.07, "percent_of_the_clean_work": 1.3}}, "agreement": "The methods agree on the sign. In r²SCAN, PBEsol and RPBE it raises the work of this parting, which may not be the easiest. They span 0.01 eV, or 3% of the largest."}, "with_the_guest_on_the_face_of_the_other_material": "No form there counted, so there's no value, though that parting may be the easier one.", "notes_on_the_results": {"doubts": ["The clean Al3Sc parts more easily within itself, so this isn't where the joint would break, and its own atoms may also gain by staying on the other face.", "So its faces are metastable, and the value of a guest that disturbs them is unsure by up to about 1.4 eV."]}}, "structure": {"about": "The lowest form at the interface, relaxed in r²SCAN, in Å, from the guest outwards. The interface is normal to z.", "cell": [[8.669, 5.005, 0.0], [-8.669, 5.005, 0.0], [-2.89, 1.668, 22.965]], "atoms": "Cu 0.00 0.00 0.00; Sc -1.44 0.83 2.21; Al 1.41 -2.41 -0.05; Al 2.80 -0.01 -0.05; Al -2.85 -0.01 -0.07; Al -1.42 2.48 -0.07; Al -0.04 -1.70 2.31; Al 1.45 0.88 2.32; Al 0.00 1.63 -2.39; Al -1.41 -0.81 -2.39; Sc 1.45 2.52 -0.07; Sc -1.46 -2.52 -0.07; Sc 1.46 -0.84 -2.44; N 1.45 -0.83 3.42; N 0.04 1.68 3.52; N -1.44 -0.87 3.52; Al -2.84 -1.70 2.34; Al 0.05 3.31 2.34; Al 2.94 -1.69 2.34; Al 2.88 1.67 -2.44; Al -0.01 -3.33 -2.44; Al -2.90 1.67 -2.45; N -0.02 -3.32 3.53; N 2.86 1.68 3.53; N -2.91 1.68 3.52; Ta 0.00 0.00 4.92; Sc 4.33 0.83 2.18; Al -1.44 -4.12 2.34; Al 2.84 3.31 2.34; Al -4.34 -2.48 -0.06; Al -4.33 0.89 2.33; Al -2.93 3.31 2.33; Sc 4.33 -2.50 -0.08; Sc -4.33 -0.84 -2.41; Al 1.45 4.15 -2.45; Al -2.87 -3.33 -2.45; Al 4.33 -0.84 -2.45; Al 2.90 -3.34 -2.45; Sc -1.44 0.83 -4.79; Al 1.45 0.84 -4.80; Al 0.00 -1.68 -4.81; N -4.33 -0.84 3.42; N -1.44 4.17 3.42; N -2.86 -3.32 3.53; N 1.45 4.14 3.53; N 4.34 -0.87 3.53; Ta -1.44 2.50 4.92; Ta -2.88 0.00 4.92; Ta 1.45 -2.51 4.92; Ta 2.89 0.00 4.92; Ta -1.44 -2.50 4.94; Ta 1.45 2.50 4.94; Al -5.75 0.00 -0.06; Al 5.79 -0.03 -0.06; Al 0.01 3.32 -4.80; Al -2.87 -1.67 -4.80; Al 2.91 -1.68 -4.82; Al -4.33 0.84 -4.81; Sc 4.34 0.83 -4.80; Al -1.44 -4.17 -4.81; Al 2.89 3.33 -4.81; Sc 1.45 -4.18 -4.80; N 1.45 -0.84 6.37; N -1.44 -0.83 6.38; N 0.00 1.66 6.38; N -5.75 1.68 3.53; Ta 4.34 2.50 4.92; Ta -4.33 2.50 4.94; Al -0.02 0.01 -7.14; N -2.88 1.66 6.38; N 2.90 1.66 6.38; N 0.01 -3.34 6.38; Ta -5.78 0.00 4.92; Ta 5.78 0.00 4.92; Sc -7.22 0.84 2.18; Sc 7.23 -0.84 -2.41; Al -2.87 0.01 -7.14; Al -1.44 2.47 -7.15; Al 5.78 -1.68 -4.81; Al 2.92 0.01 -7.15; Al 1.45 -2.54 -7.15; N -1.44 4.17 6.37; N -4.33 -0.84 6.37; N 4.34 -0.83 6.38; Sc 1.45 2.50 -7.26; Sc -1.44 -2.51 -7.26; Ta 0.00 0.00 7.82; Ta -1.44 2.50 7.82; Ta -2.89 0.00 7.82; Ta 2.89 0.00 7.82; Ta 1.45 -2.50 7.82; Ta 1.45 2.50 7.83; Ta -1.44 -2.50 7.83; Al 8.65 -0.01 -0.06; Al 0.02 -5.00 -7.14; Al 4.34 2.48 -7.14; N 5.78 1.66 6.38; N -5.78 1.66 6.38; Sc 4.34 -2.51 -7.26; Al 5.76 0.01 -7.15; Al -5.80 0.01 -7.15; Ta 0.00 5.00 7.82; Ta 4.34 2.50 7.82; Ta -4.33 2.50 7.83; N 1.45 -0.84 9.27; N -1.44 -0.83 9.27; N 0.00 1.66 9.27; Sc 1.45 -0.84 -9.43; N -7.22 -0.83 6.38; Ta -5.78 0.00 7.82; Ta 5.78 0.00 7.82; Al 0.03 1.68 -9.67; Al -1.44 -0.87 -9.67; N -2.88 1.66 9.27; N 2.90 1.66 9.27; N 0.01 -3.34 9.27; Ta -8.66 0.00 4.92; Al 2.86 1.68 -9.67; Al -0.02 -3.32 -9.67; Al -2.91 1.68 -9.67; N -1.44 4.17 9.27; N -4.33 -0.84 9.27; N 4.34 -0.83 9.27; Sc -4.33 -0.84 -9.43; Al 1.45 4.14 -9.67; Al -2.86 -3.32 -9.67; Al 4.34 -0.87 -9.67; Al 2.92 -3.32 -9.67; Ta 0.00 0.00 10.72; N -0.04 0.02 -10.81; N -5.78 1.66 9.27; N 5.78 1.66 9.27; Ta 1.45 2.50 10.72; Ta -1.44 -2.50 10.72; Ta -1.44 2.49 10.72; Ta -2.88 0.00 10.72; Ta 2.90 0.00 10.72; Ta 1.45 -2.51 10.72; N -1.44 2.45 -10.81; N -2.84 0.02 -10.81; N 2.94 0.02 -10.81; N 1.45 -2.56 -10.81; N 1.45 2.50 -10.88; N -1.44 -2.51 -10.88; N -7.22 -0.83 9.27; Ta -4.33 2.50 10.72; Ta 4.34 2.49 10.72; N 4.34 2.45 -10.81; N 0.05 -4.98 -10.81; Sc 7.23 -0.84 -9.43; N 4.34 -2.51 -10.88; Ta 5.78 0.00 10.72; Ta -5.78 0.00 10.72; N 5.74 0.02 -10.81; N -5.82 0.02 -10.81; Ta -8.66 0.00 10.72"}, "run_times": ["relaxations with the learned potential PET-MAD, which propose the guest's sites, 3 runs (108 to 156 atoms): 69 to 175 s each on 16 vCPUs (AMD EPYC, Intel Xeon).", "r²SCAN relaxation, 10 runs (108 to 156 atoms): 73 to 1,128 s each on 8 vCPUs (AMD EPYC, Intel Xeon).", "r²SCAN single point, with a search for lower electronic states, in the DFT code, 2 runs (108 atoms): 355 to 1,145 s each on 8 vCPUs (AMD EPYC, Intel Xeon).", "PBEsol stresses of the perfect crystal, for its lattice, in the DFT code (4 atoms): 5 s on 16 vCPUs (AMD EPYC).", "PBEsol single point, with a search for lower electronic states, in the DFT code, 2 runs (108 atoms): 137 to 152 s each on 8 vCPUs (AMD EPYC, Intel Xeon).", "RPBE stresses of the perfect crystal, for its lattice, in the DFT code (4 atoms): 5 s on 16 vCPUs (AMD EPYC).", "RPBE single point, with a search for lower electronic states, in the DFT code, 2 runs (108 atoms): 129 to 166 s each on 8 vCPUs (AMD EPYC).", "r²SCAN single point, with a search for lower electronic states, in the DFT code, 5 runs (156 atoms): 687 to 3,798 s each on 16 vCPUs (AMD EPYC, Intel Xeon).", "PBEsol single point, with a search for lower electronic states, in the DFT code (156 atoms): 558 s on 16 vCPUs (Intel Xeon).", "PBEsol single point, with a search for lower electronic states, in the DFT code, 2 runs (156 atoms): 28 to 46 s each on one H200.", "RPBE single point, with a search for lower electronic states, in the DFT code (156 atoms): 542 s on 16 vCPUs (Intel Xeon).", "RPBE single point, with a search for lower electronic states, in the DFT code, 2 runs (156 atoms): 23 to 92 s each on one H200.", "r²SCAN single point, with a search for lower electronic states, in the DFT code (156 atoms): 187 s on one H200.", "PBEsol single point, with a search for lower electronic states, in the DFT code (156 atoms): 49 s on one H100.", "RPBE single point, with a search for lower electronic states, in the DFT code (156 atoms): 111 s on one H100."]}